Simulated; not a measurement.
{"formula": "Cu2SiS3", "space_group": "Cc", "property": "infrared spectrum", "method": {"name": "r²SCAN, from the harmonic vibrations at Γ and the Born charges", "program": "dft", "known_error": "In our tests of r²SCAN on 200 measured infrared and Raman lines of 41 crystals, half of the frequencies were within 1.6% and nine in ten within 7%, soft ones worst, but no intensity was compared with a measurement."}, "notes": ["By symmetry, the optical modes are 16A′ + 17A″, seen in both Raman and infrared spectra.", "Only a few kinds of bond are examined in naming a mode's motion, so it may also stretch others.", "The lines are at their harmonic, transverse frequencies. Stability away from Γ wasn't calculated. Intensities are areas, averaged over directions and for a mole of the formula as it's written. A relative one has the largest as 100. Brackets give the direction of the field that is absorbed. Only the main shares of the kinetic energy are given.", "The remaining notes are on the crystal's structure and ground state.", "A crystal with this formula and space group has been made, but this one began from another, predicted structure, and needn't have the same arrangement of atoms.", "r²SCAN puts Cu's and Ag's filled d levels too high, so such a compound's gap is typically 0.6 to 1.1 eV too narrow, and can close."], "caution": "Some of these results are doubtful; see the notes after them.", "structure": {"cell": {"a": 6.308, "b": 11.103, "c": 6.289, "beta": 71.7}, "sites": [["Cu", "4a", -0.0003, 0.0874, -0.0027], ["Cu", "4a", 0, 0.2549, 0.5], ["Si", "4a", 0.0215, 0.4152, 0.9771], ["S", "4a", 0.3716, 0.4158, 0.8803], ["S", "4a", 0.3868, 0.0757, 0.8526], ["S", "4a", 0.3821, 0.2387, 0.3797]], "relaxed_in": "r²SCAN", "starting_structure": "a calculated one from the Open Quantum Materials Database"}, "values": {"infrared_active_lines": 33, "strongest_line_cm-1": 552, "its_intensity_km_per_mol": 489, "total_intensity_km_per_mol": 1822, "highest_polar_longitudinal_frequency_cm-1": 581, "lines": [{"frequency_cm-1": 70, "symmetry": "A″ (∥ b)", "relative_intensity": 0, "raman_active": true, "kinetic_energy": "Cu 81%, S 17%"}, {"frequency_cm-1": 72, "symmetry": "A′ (⊥ b)", "relative_intensity": 0, "raman_active": true, "kinetic_energy": "Cu 78%, S 20%"}, {"frequency_cm-1": 73, "symmetry": "A′ (⊥ b)", "relative_intensity": 0, "raman_active": true, "kinetic_energy": "Cu 81%, S 18%"}, {"frequency_cm-1": 83, "symmetry": "A″ (∥ b)", "relative_intensity": 0, "raman_active": true, "kinetic_energy": "Cu 81%, S 18%"}, {"frequency_cm-1": 91, "symmetry": "A″ (∥ b)", "relative_intensity": 0, "raman_active": true, "kinetic_energy": "Cu 89%"}, {"frequency_cm-1": 96, "symmetry": "A′ (⊥ b)", "relative_intensity": 0, "raman_active": true, "kinetic_energy": "Cu 86%"}, {"frequency_cm-1": 112, "symmetry": "A′ (⊥ b)", "relative_intensity": 0, "raman_active": true, "kinetic_energy": "Cu 78%"}, {"frequency_cm-1": 116, "symmetry": "A″ (∥ b)", "relative_intensity": 0, "raman_active": true, "kinetic_energy": "Cu 83%"}, {"frequency_cm-1": 123, "symmetry": "A″ (∥ b)", "relative_intensity": 0, "raman_active": true, "kinetic_energy": "Cu 79%"}, {"frequency_cm-1": 151, "symmetry": "A′ (⊥ b)", "relative_intensity": 0, "raman_active": true, "kinetic_energy": "Cu 40%, S 30%, Si 30%"}, {"frequency_cm-1": 165, "symmetry": "A′ (⊥ b)", "relative_intensity": 2, "raman_active": true, "kinetic_energy": "Cu 58%, S 30%"}, {"frequency_cm-1": 174, "symmetry": "A″ (∥ b)", "relative_intensity": 1, "raman_active": true, "kinetic_energy": "Cu 53%, S 31%, Si 17%"}, {"frequency_cm-1": 191, "symmetry": "A″ (∥ b)", "relative_intensity": 0, "raman_active": true, "kinetic_energy": "S 45%, Cu 32%, Si 24%"}, {"frequency_cm-1": 208, "symmetry": "A′ (⊥ b)", "relative_intensity": 0, "raman_active": true, "kinetic_energy": "S 48%, Si 30%, Cu 22%"}, {"frequency_cm-1": 241, "symmetry": "A″ (∥ b)", "relative_intensity": 0, "raman_active": true, "kinetic_energy": "S 71%, Si 17%"}, {"frequency_cm-1": 260, "symmetry": "A″ (∥ b)", "relative_intensity": 0, "raman_active": true, "kinetic_energy": "S 80%"}, {"frequency_cm-1": 261, "symmetry": "A′ (⊥ b)", "relative_intensity": 3, "raman_active": true, "kinetic_energy": "S 85%"}, {"frequency_cm-1": 275, "symmetry": "A′ (⊥ b)", "relative_intensity": 6, "raman_active": true, "kinetic_energy": "S 81%, Cu 17%"}, {"frequency_cm-1": 277, "symmetry": "A′ (⊥ b)", "relative_intensity": 12, "raman_active": true, "kinetic_energy": "S 84%"}, {"frequency_cm-1": 286, "symmetry": "A″ (∥ b)", "relative_intensity": 5, "raman_active": true, "kinetic_energy": "S 92%"}, {"frequency_cm-1": 291, "symmetry": "A′ (⊥ b)", "relative_intensity": 4, "raman_active": true, "kinetic_energy": "S 90%"}, {"frequency_cm-1": 302, "symmetry": "A″ (∥ b)", "relative_intensity": 0, "raman_active": true, "kinetic_energy": "S 82%"}, {"frequency_cm-1": 308, "symmetry": "A″ (∥ b)", "relative_intensity": 6, "raman_active": true, "kinetic_energy": "S 87%"}, {"frequency_cm-1": 312, "symmetry": "A′ (⊥ b)", "relative_intensity": 5, "raman_active": true, "kinetic_energy": "S 82%"}, {"frequency_cm-1": 332, "symmetry": "A″ (∥ b)", "relative_intensity": 1, "raman_active": true, "kinetic_energy": "S 94%"}, {"frequency_cm-1": 351, "symmetry": "A′ (⊥ b)", "relative_intensity": 6, "raman_active": true, "kinetic_energy": "S 89%"}, {"frequency_cm-1": 358, "symmetry": "A″ (∥ b)", "relative_intensity": 8, "raman_active": true, "kinetic_energy": "S 88%", "motion": "stretches Si–S"}, {"frequency_cm-1": 382, "symmetry": "A′ (⊥ b)", "relative_intensity": 90, "raman_active": true, "kinetic_energy": "S 59%, Si 41%", "motion": "stretches Si–S"}, {"frequency_cm-1": 427, "symmetry": "A″ (∥ b)", "relative_intensity": 6, "raman_active": true, "kinetic_energy": "Si 62%, S 38%", "motion": "stretches Si–S"}, {"frequency_cm-1": 475, "symmetry": "A″ (∥ b)", "relative_intensity": 64, "raman_active": true, "kinetic_energy": "S 50%, Si 50%", "motion": "stretches Si–S"}, {"frequency_cm-1": 501, "symmetry": "A′ (⊥ b)", "relative_intensity": 25, "raman_active": true, "kinetic_energy": "Si 55%, S 45%", "motion": "stretches Si–S"}, {"frequency_cm-1": 552, "symmetry": "A′ (⊥ b)", "relative_intensity": 100, "raman_active": true, "kinetic_energy": "Si 63%, S 37%", "motion": "stretches Si–S"}, {"frequency_cm-1": 553, "symmetry": "A″ (∥ b)", "relative_intensity": 25, "raman_active": true, "kinetic_energy": "Si 62%, S 38%", "motion": "stretches Si–S"}]}, "ground_state": {"method": "r²SCAN", "program": "dft", "energy_above_hull_meV_per_atom": 6, "magnetic_order": "none"}, "notes_on_the_results": {"notes": ["The second strongest line, at 382 cm⁻¹, is 90% as strong as the strongest, so a small error could make them change places.", "The Born charges, as means over directions and each element's atoms, are 0.64 for Cu, 3.13 for Si and −1.47 for S. A line's dipole needn't follow from the mean Born charges, since their principal values run from −2.99 to −0.65 for S.", "The remaining notes are on the crystal's structure and ground state.", "The crystal's relaxation moved far from the starting structure."]}, "run_times": {"this_property": ["r²SCAN DFPT Γ-point phonons, permittivity and Born charges with their ground state (12 atoms, 80 k-points, further k-points of its own for the field's response): 1.8 min on 16 vCPUs (Intel Xeon)."]}}